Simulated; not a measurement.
{"step": "MoO2Cl2* + SiH3* → MoO2Cl* + SiH3Cl*", "face": "Mo(110)", "about": "Part of a network of reactions for the thermal atomic layer deposition of Mo on itself. The slab was cut from the crystal at rev-vdW-DF2's lattice (a = 3.149 Å), and is 6.7 Å thick, with its lowest 50% of atoms held. In rev-vdW-DF2's tests of this slab with Cl, CO and an adatom, a finer k-mesh than the energies' moved an energy of adsorption by up to 0.03 eV (1.5%), a wider cell (where the site was the same) by 0.02 eV (0.8%), and more held layers by 0.02 eV (0.9%), where the percentages are of those energies' mean size. ", "method": "Plane-wave PAW DFT in our DFT code. rev-vdW-DF2 made the structures and vibrations, from starts that learned potentials proposed, and r²SCAN+rVV10, optB88-vdW and RPBE are single points on those structures. optB88-vdW is close kin to rev-vdW-DF2, so their agreement shows little, and RPBE has no dispersion, so it binds large fragments too weakly. A star marks what is adsorbed. Each fragment is alone in its cell on a clean face, where a film that grows is crowded and rough. Energies are electronic, with no zero-point energy unless they say so. The slab is Mo64, with its lowest 32 atoms held, in a cell of 1.12 nm² by 22.5 Å, with a dipole correction. Its k-mesh is 2×2 shifted for structures and 3×3 for energies, which are extrapolated from a Gaussian smearing of 0.2 eV. Each energy had a search for lower electronic states. rev-vdW-DF2's also tested for a magnet, and the other methods have spin only where it found one. Reactants and products are each at their lowest found, and apart, from runs that aren't among those timed here. For a metal complex that any cycle doses, a whole silane, H2, O2, O3 and N2O, that is only among the forms in which it lands from the gas.", "search": "The learned potential PET-MAD began 36 scans and 80 guesses with the bonds half made, and refined the lowest.", "known_errors": ["Against 9 binding energies of H, O and small molecules on Ru, Rh and Ir, derived from measurements, the mean absolute error was 0.33 eV (29% of the mean size) in rev-vdW-DF2, 0.49 (43%) in r²SCAN+rVV10, 0.33 (29%) in optB88-vdW and 0.29 (25%) in RPBE. In rev-vdW-DF2, all of them were too strong. RPBE's error is mostly that of NH₃ and two alkanes, which it binds too weakly or not at all. In rev-vdW-DF2, 7 differences between them of over 0.2 eV (0.61 on average) were 25% off, and 100% had the right sign. So rev-vdW-DF2 missed our pass mark (0.2 eV and 25%, with differences under 50% off and 85% right in sign). Trends between faces are barely tested. No measured case had a halogen, a precursor or a large ligand, or was on Mo or a compound.", "In all 26 whole reactions that were checked against tabulated enthalpies (of metal halides, carbonyls and RuO₄), all four methods put the way from the gaseous precursor to the film too far uphill, by a mean 1.6 to 1.9 eV a molecule (47% to 57% of the mean size). Their spread doesn't show this error, and how it's shared among the steps is unknown.", "A random 162 steps were searched again on PET-MAD alone, about three times as hard and from another seed. In rev-vdW-DF2 its top was over 0.1 eV lower (about 14% of a typical barrier) in 24, and that much higher in 11. Only 10 of the lower ones were converged saddles that lead to the products, and those were at most 0.5 eV lower.", "As a test of the program alone, VASP made r²SCAN+rVV10 single points on the same structures for 1099 steps of smaller fragments without spin. Its barriers differed from our DFT code's by a mean 0.004 eV (0.6% of their mean size), and by at most 0.03."], "outcome": "Its barrier is unknown, which doesn't show that the step is slow. The search with the potential found no path from these reactants to these products.", "reaction_energy_eV": {"rev-vdW-DF2": 0.61, "r²SCAN+rVV10": 0.61, "optB88-vdW": 0.6, "RPBE": 0.26, "range": "0.35 eV, 67% of their mean size (0.01 eV without RPBE)", "signs": "agree"}, "run_times": ["a search for a fragment's poses with the learned potential PET-MAD (69 atoms): 303 s on 16 vCPUs (AMD EPYC).", "a search for a step's saddles with the learned potential PET-MAD (73 atoms): 891 s on 16 vCPUs (AMD EPYC)."]}